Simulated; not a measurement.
{"formula": "Ca6HfO8", "space_group": "Fm-3m", "property": "point defect", "of": {"defect": "interstitial O"}, "method": {"name": "HSE06 supercell at one k-point, with the atoms held where r²SCAN left them after a search in PBEsol, and corrected for its size", "program": "VASP 6.6.1, with our DFT code for the band gap and the permittivities, and pydefect 0.10.1 for the correction", "known_error": "This sort of defect wasn't checked systematically, but donors' levels deeper than 0.1 eV were 0.3 eV from measured ones on average, and anion vacancies' 0.5 eV."}, "notes": ["Each charge's spin was chosen at a k-point that splits degenerate levels, and in PBEsol unless another came close there, so a higher one may be the true one. Only its likeliest places were calculated, so a lower one may have been missed. Only the nearest neighbours are listed, so longer bonds may be left out.", "The remaining notes are on the crystal's structure and ground state.", "The gap in r²SCAN is typically 20 to 30% too narrow, by our tests."], "caution": "Some of these results are doubtful; see the notes after them.", "values": {"host_band_gap_eV": 5.85, "stable_charges": [1, 0, -1, -2], "transition_levels": [{"charges": "+1/0", "above_valence_band_eV": 0.91, "below_conduction_band_eV": 4.93}, {"charges": "0/-1", "above_valence_band_eV": 3.47, "below_conduction_band_eV": 2.38}, {"charges": "-1/-2", "above_valence_band_eV": 4.13, "below_conduction_band_eV": 1.72}]}, "structure": {"cell": {"a": 9.529}, "sites": [["Ca", "24d", 0, 0.25, 0.25], ["Hf", "4a", 0, 0, 0], ["O", "8c", 0.25, 0.25, 0.25], ["O", "24e", 0.2202, 0, 0]], "relaxed_in": "r²SCAN", "starting_structure": "a calculated one from the Materials Project"}, "ground_state": {"method": "r²SCAN", "program": "our DFT code", "energy_above_hull_meV_per_atom": 12, "magnetic_order": "none"}, "notes_on_the_results": {"notes": ["Charges from +2 to −2 were calculated, in a supercell of 60 atoms whose images lie 9.5 Å apart. There, at one mean-value k-point, away from Γ, VASP relaxed 16 defect structures with PBEsol, and then, with r²SCAN, the best at each charge that the defect held. A relaxation stops, often at its first step in the second functional, once it is predicted to gain under 4 meV more in the first or 8 meV in the second, and that gain is counted. One that runs out of steps may have up to 50 meV left. The size correction (after Kumagai and Oba) uses a static permittivity of 12.4.", "VASP then ran HSE06 on four of the defect's structures and on the perfect cell, with the atoms held. Those are the states that were stable in r²SCAN or might become so, and the hybrid hasn't tested any other charge. The valence-band top is the perfect cell's highest level, moved by r²SCAN's step from its k-point to the true top, and the gap of 5.8 eV is HSE06's by our DFT code. These values leave out spin–orbit coupling, which narrows the ground state's gap by 0.04 eV.", "As the Fermi level rises through the gap, the defect's charge goes from +1 to 0, then −1, then −2. (+1/0) lies 0.91 eV above the valence-band top and 4.93 eV below the conduction-band bottom. (0/−1) lies 3.47 eV above the valence-band top and 2.38 eV below the conduction-band bottom. (−1/−2) lies 4.13 eV above the valence-band top and 1.72 eV below the conduction-band bottom.", "Counting from the valence-band top, the study from r²SCAN's energies, in the same gap, has (+1/0) at 1.01 eV; (0/−1) at 3.25 eV; (−1/−2) at 4.08 eV.", "At a charge of −2, it has 3 Ca at 2.13 Å and 3 O at 2.50 Å. At a charge of −1, with one unpaired electron and 75% of the atoms' spin on one O, it has 3 Ca at 2.22 to 2.58 Å and 2 O at 2.24 to 2.27 Å. At a charge of 0, it has 1 O at 1.50 Å. At a charge of +1, with one unpaired electron and 80% of the atoms' spin on two O, it has 1 O at 1.41 Å.", "At a charge of +1, HSE06 leaves a force of 1.8 eV/Å, net of any in the perfect cell, on an atom, so that state might gain up to some tenths of an eV by relaxing.", "HSE06 often makes so wide a gap too narrow, by a few tenths of an eV or, in the widest, by over 2 eV, so levels may lie further from one edge or both than is given, and one just inside the true gap may be missed."]}, "run_times": {"this_property": ["Our DFT code, r²SCAN single point (15 atoms, 4×4×4 k-mesh): 7 s on 4 vCPUs (AMD EPYC).", "Our DFT code, HSE06 single point (15 atoms, 3×3×3 k-mesh): 24 s on 16 vCPUs (AMD EPYC).", "Our DFT code, r²SCAN single point with band energies (15 atoms, 5×5×5 k-mesh, bands at 4 k-points): 7 s on 4 vCPUs (AMD EPYC).", "Our DFT code, r²SCAN DFPT Γ-point phonons, permittivity and Born charges with their ground state (15 atoms, 4×4×4 k-mesh, further k-points of its own for the field's response): 23 s on 16 vCPUs (AMD EPYC).", "pydefect, finite-size charge corrections, 18 runs: 2 to 3 s each on 4 vCPUs (AMD EPYC), summing to 45 s.", "Its runs, timed or not, include those on the perfect crystal, and the semilocal search for the defect's structures."]}}